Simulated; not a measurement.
{"formula": "K3MnCrO8", "space_group": "R3m", "property": "Seebeck coefficient against doping and temperature", "of": {"carriers": "holes"}, "method": {"name": "Boltzmann equation at a constant relaxation time, on HSE06's bands with spin–orbit coupling, as our own script fitted them to its levels and r²SCAN's", "program": "The DFT code and BoltzTraP2 26.3.1", "known_error": "In our only tests with gaps over 1 eV in r²SCAN, on three oxides and TiCoSb, whose gaps reach 2.2 eV, it fell short of all 14 measured coefficients, typically by a third."}, "notes": ["BoltzTraP2 interpolated the bands from 38 k-points that symmetry leaves distinct, and misses further points near the edges by about 1 meV.", "Each mass is that of one parabolic band with as many holes and the same conductivity or Seebeck coefficient.", "While one sign of carrier conducts, the coefficient depends on how the relaxation time changes with energy, and not on its length. The second set of values has scattering in proportion to the density of states, which in doped crystals missed measurements by more, nearly always falling short, and sometimes had the wrong sign.", "Doping only moves the Fermi level in the static crystal's bands, which is crude at 10²¹ per cm³. Phonon drag and polarons are left out, and whether the crystal can be so doped or so heated isn't calculated."], "caution": "Some of these results are doubtful; see the notes after them.", "structure": {"cell": {"a": 5.755, "c": 21.16}, "sites": [["K", "3a", 0, 0, 0], ["K", "3a", 0, 0, 0.1935], ["K", "3a", 0, 0, 0.4054], ["Mn", "3a", 0, 0, 0.6066], ["Cr", "3a", 0, 0, 0.7921], ["O", "3a", 0, 0, 0.5316], ["O", "3a", 0, 0, 0.8696], ["O", "9b", 0.1547, 0.8453, 0.7653], ["O", "9b", 0.1821, 0.8179, 0.2984]], "relaxed_in": "r²SCAN", "starting_structure": "a calculated one from the Materials Project"}, "values": {"net_doping_per_cm3": [1e+18, 1e+19, 1e+20, 1e+21], "seebeck_coefficient_microvolt_per_K": {"300 K": [652, 454, 257, 96], "600 K": [770, 572, 376, 194], "900 K": [831, 632, 434, 242]}, "seebeck_coefficient_with_scattering_by_density_of_states_microvolt_per_K": {"300 K": [620, 422, 222, 22], "600 K": [705, 506, 308, 115], "900 K": [769, 571, 373, 179]}, "seebeck_coefficient_by_axis_microvolt_per_K": {"a": {"300 K": [650, 451, 254, 89], "600 K": [766, 568, 372, 190], "900 K": [829, 631, 433, 241]}, "c": {"300 K": [978, 779, 570, 295], "600 K": [874, 675, 475, 263], "900 K": [862, 663, 464, 260]}}, "conductivity_over_relaxation_time_1e18_per_ohm_m_s": {"300 K": [0.0089, 0.089, 0.86, 5.8], "600 K": [0.0044, 0.044, 0.43, 3.5], "900 K": [0.0027, 0.027, 0.27, 2.4]}, "conductivity_over_relaxation_time_by_axis_1e18_per_ohm_m_s": {"a": {"300 K": [0.013, 0.13, 1.3, 8.5], "600 K": [0.0063, 0.063, 0.62, 5.1], "900 K": [0.0039, 0.039, 0.38, 3.5]}, "c": {"300 K": [0.00018, 0.0018, 0.021, 0.53], "600 K": [0.00047, 0.0047, 0.048, 0.52], "900 K": [0.00039, 0.0039, 0.039, 0.39]}}, "fermi_level_below_the_valence_band_top_eV": {"300 K": [-0.15, -0.09, -0.02, 0.06], "600 K": [-0.36, -0.24, -0.12, 0.0], "900 K": [-0.61, -0.43, -0.25, -0.07]}, "conductivity_mass_in_electron_masses": {"300 K": [3.2, 3.2, 3.3, 4.8], "600 K": [6.4, 6.4, 6.6, 8.0], "900 K": [10, 10, 10, 12]}, "seebeck_mass_in_electron_masses": {"300 K": [3.4, 3.4, 3.3, 3.4], "600 K": [4.3, 4.3, 4.3, 4.5], "900 K": [4.5, 4.5, 4.5, 4.6]}, "highest_power_factor_over_relaxation_time_1e10_W_per_m_K2_s": {"300 K": 6.7, "600 K": 13, "900 K": 14}, "doping_at_that_power_factor_per_cm3": {"300 K": 3e+20, "600 K": 1e+21, "900 K": 1e+21}, "seebeck_coefficient_at_that_power_factor_microvolt_per_K": {"300 K": 176, "600 K": 194, "900 K": 242}, "gap_of_these_bands_eV": 2.05}, "ground_state": {"method": "r²SCAN", "program": "dft", "energy_above_hull_meV_per_atom": 8, "magnetic_order": "none"}, "notes_on_the_results": {"notes": ["The bands are r²SCAN's, corrected by a fit to HSE06's own levels at 35 k-points. Near the edges the fit misses a point that is left out of it by about 1 meV, on average.", "The bands have a gap of 2.05 eV, against a gap of 1.07 eV in r²SCAN with spin–orbit coupling.", "Within 0.3 eV of their top, the valence bands have maxima at Γ (one valley) and at the zone-boundary point k = (0, 0, 1.5) (one valley, shared by 2 bands, 0.12 eV lower). Here k is in the reciprocal axes of the conventional cell. Valleys with a barrier of under 15 meV between them count as one.", "The values without an axis are for grains of all orientations side by side. It can conduct under 5% as well along c as it does at best, so the coefficient there is of little use.", "The highest power factor is sought among the dopings of 10¹⁷ to 10²¹ per cm³ that give the coefficient the carriers' own sign, and leave the Fermi level within 0.5 eV of the gap. At 600 and 900 K it is still rising at one of those limits.", "The remaining notes are on the crystal's structure and ground state.", "At its size, the gap in r²SCAN is typically 20 to 40% too narrow, by our tests, and can be under half the real one."]}, "run_times": {"this_property": ["r²SCAN+SOC single point with band energies, 4 runs (13 atoms, 4×4×4 k-mesh): from 8 s (bands at 4 k-points) to 26 s (bands at 50 k-points) on 16 vCPUs (AMD EPYC), summing to 55 s.", "Gaussian-process model of a hybrid's correction to the bands, 3 runs: 1 to 2 s each on 4 vCPUs (AMD EPYC), summing to 4 s.", "HSE06+SOC single point with band energies, 2 runs (13 atoms, 25 k-points, light settings): 2.4 min (bands at 18 k-points) and 2.6 min (bands at 12 k-points) on 16 vCPUs (AMD EPYC).", "BoltzTraP2, band interpolation and Boltzmann transport (13 atoms, 10 bands, 38 irreducible k-points): 4 s on 4 vCPUs (AMD EPYC).", "BoltzTraP2, band interpolation and search for valleys (13 atoms, 10 bands, 38 irreducible k-points): 2 s on 4 vCPUs (AMD EPYC).", "Together these used 95 vCPU-minutes."]}}